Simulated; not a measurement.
{"formula": "ZnTe", "space_group": "F-43m", "property": "the optical frequencies, with the atoms that move in each", "method": {"name": "lattice dynamics at Γ, starting from the crystal as relaxed in r²SCANh", "program": "our DFT code", "run_in": "r²SCANh", "as_run": ["Our DFT code calculated the vibrations at Γ by perturbation theory in r²SCANh, for the relaxed crystal."], "in_general": "The harmonic frequencies at the zone centre of the primitive cell are calculated in the ground state's own method and magnetic order, for a metal or an insulator. They leave out the longitudinal shift, anharmonicity and the rest of the zone, so they can't show that a crystal is stable. Against 15 or more crystals' measurements, r²SCAN's and HSE06's highest frequency was typically 2 or 3% off, more if soft. Our DFT code gives the force constants, or VASP the forces on displaced atoms, from which our own scripts take them. The scripts impose the crystal's symmetry and the acoustic sum rule, and find the modes."}, "notes": ["Our DFT code calculated the vibrations at Γ by perturbation theory in r²SCANh, for the relaxed crystal."], "values": {"lowest_optical_vibration_at_Γ_in_cm⁻¹": 177, "highest_vibration_at_Γ_without_the_longitudinal_shift_in_cm⁻¹": 177}, "structure": {"cell": {"a": 6.116}, "sites": [["Zn", "4a", 0, 0, 0], ["Te", "4c", 0.25, 0.25, 0.25]], "relaxed_in": "r²SCANh", "starting_structure": "a measured one from the Crystallography Open Database"}, "notes_on_the_results": {"notes": ["Optical vibrations at Γ in cm⁻¹: 177 (×3). Its kinetic energy is 66% Zn and 34% Te. In a polar crystal these are the transverse frequencies.", "Each element's frequency in cm⁻¹, if one of its atoms moved in every primitive cell, all in step, with the other atoms held, as a root mean square over sites and directions: Zn 144 and Te 103. The root mean square of all the frequencies at Γ, with the three acoustic ones as zero, is 125 cm⁻¹."]}, "run_times": {"this_calculation": ["Our DFT code, r²SCANh DFPT Γ-point phonons with their ground state (2 atoms, 7×7×7 k-mesh): 2.3 min on 16 vCPUs (Intel Xeon)."]}}